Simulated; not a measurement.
{"formula": "PuGa3", "space_group": "R-3m", "property": "altermagnetism and spin splitting", "method": {"name": "r²SCAN", "program": "dft", "known_error": "Its classing of a given order agreed with a second analysis for all 137 antiferromagnets in our tests, so it is as sure as the calculated order and structure."}, "notes": ["These values belong to the calculated collinear order, which may well not be the real one, and another order would have others.", "The values leave out spin–orbit coupling.", "The remaining notes are on the crystal's structure and ground state.", "A partly filled 5f shell has several states in r²SCAN, and a calculation can end in one that is up to 0.1 eV per atom above the lowest, with another gap and another ranking of the magnetic orders. In our tests, r²SCAN's volumes for metals with moments on plutonium ran from 6% too small to 10% too large.", "The moments on plutonium are the spins alone, without the orbital moment, which opposes the spin and is usually as large or larger. The real moments on plutonium, and their order, may be quite different, and in many such metals they vanish. With five 5f electrons plutonium's real moment is about 1 μB at most, and with six it is zero, so a larger spin here doesn't mean a larger real moment.", "DFT can miss strong correlation in the 5f bands of plutonium, so the real states at the Fermi level may be quite different.", "r²SCAN can give a metal moments that are too large, or that the real one lacks, and can choose the wrong order."], "caution": "The crystal's structure or ground state is in some doubt; see the notes after the results.", "structure": {"cell": {"a": 6.196, "c": 28.022}, "sites": [["Pu", "6c", 0, 0, 0.1306], ["Pu", "6c", 0, 0, 0.2877], ["Ga", "18h", 0.144, 0.856, 0.4573], ["Ga", "18h", 0.1631, 0.8369, 0.0419]], "relaxed_in": "r²SCAN", "starting_structure": "a calculated one from the Materials Project"}, "values": {"is_altermagnet": false, "largest_spin_moment_within_a_sphere_μB": 4.95}, "ground_state": {"method": "r²SCAN", "program": "dft", "energy_above_hull_meV_per_atom": 8, "magnetic_order": "antiferromagnetic"}, "notes_on_the_results": {"notes": ["In the calculated order, spins are opposed in 1/3 of the Pu1–Pu1 pairs at 4.11 Å and in 2/3 of the Pu1–Pu2 pairs at 4.30 Å. An element's sites are numbered as they come in the structure. The real crystal's pattern can be another.", "It isn't an altermagnet, since a translation takes one spin's atoms to the other's, which makes the two spins' bands the same at every k-point. None of the orders that were searched is one.", "The remaining notes are on the crystal's structure and ground state.", "The crystal lies 8 meV per atom above another structure of this formula, one from the Materials Project in space group P6_3/mmc.", "In its magnetic order, a distortion strains the crystal by up to 1.1% and shifts atoms by up to 0.06 Å, which is averaged out in the structure that is given."]}}